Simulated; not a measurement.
{"formula": "BaTh(PO4)2", "space_group": "C2/c", "property": "Bader charges", "method": {"name": "r²SCAN, with Bader's analysis of the density", "program": "our DFT code", "known_error": "In our tests on over 100 crystals, our DFT code's and VASP's mean charges of an element differed by 0.01 e in the median, and by about 0.3 e at most, in perchlorates, where our DFT code's match a calculation with all the electrons."}, "notes": ["A Bader charge is not an oxidation state: in a salt it's usually smaller, and in an alloy it also counts how the atoms share the space.", "Our own script averages the atoms' charges, and gives any maximum of the density on a bond between two like atoms of a non-metal or metalloid to those atoms.", "The values leave out spin–orbit coupling.", "The remaining notes are on the crystal's structure and ground state.", "The gap in r²SCAN is typically 20 to 30% too narrow, by our tests.", "With spin–orbit coupling a gap in r²SCAN is usually too narrow, so it needn't be nearer the real one than the gap without."], "structure": {"cell": {"a": 12.769, "b": 5.453, "c": 9.544, "beta": 101.76}, "sites": [["Ba", "4c", 0.25, 0.25, 0], ["Th", "4e", 0, 0.1774, 0.25], ["P", "8f", 0.0919, 0.2654, 0.6089], ["O", "8f", 0.0267, 0.1905, 0.9116], ["O", "8f", 0.1112, 0.4819, 0.1801], ["O", "8f", 0.1274, 0.2775, 0.4641], ["O", "8f", 0.1537, 0.0603, 0.7034]], "relaxed_in": "r²SCAN", "starting_structure": "a calculated one from the Materials Project"}, "values": {"mean_charges_e": {"Ba": 1.73, "Th": 2.91, "P": 3.87, "O": -1.55}, "mean_basin_volumes_Å3": {"Ba": 24.4, "Th": 16.8, "P": 2.7, "O": 14.5}}, "ground_state": {"method": "r²SCAN", "program": "our DFT code", "energy_above_hull_meV_per_atom": 0, "magnetic_order": "none"}, "run_times": {"this_property": ["Our DFT code, r²SCAN single point with Bader charges (24 atoms, 120 k-points): 15 s on 16 vCPUs (AMD EPYC)."]}}